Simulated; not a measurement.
{"formula": "SrIn12Bi6", "space_group": "R-3", "property": "orbital make-up of the electronic states", "method": {"name": "r²SCAN+rVV10, with Löwdin's projections of the states", "program": "our DFT code", "known_error": "In our tests on 61 crystals, our DFT code and VASP agreed within 0.05 eV on a centre and 1 point on a share nine times in ten, but another choice of orbitals often changes a share by 10 to 60% of itself, and typically moves a centre by 0.1 eV, or by 0.3 for an early metal's d and 0.7 for a metal's p."}, "notes": ["Our DFT code projects the states on free atoms' orbitals, made orthogonal by Löwdin's method, and our own script averages over energy, so counts and shares are approximate.", "A shell's centre is the mean energy of the middle 80% of its filled states, over all its element's atoms, and its marks are the means around their 10% and 90% points. Its count includes its share of the bonds, so a formally empty shell has one too.", "Energies are from the Fermi level, and states are counted down to −17 eV. A shell may have gaps between its marks, so its centre is a mean and needn't be a level. Weight in a distant band can pull a mark far out, and the centre too.", "Densities of states are of both spins, and are converged to about 5%, except beside narrow peaks and in dips. Those at the Fermi level are averaged over about 0.1 eV, so beside a steep edge they take in its tail.", "The rest of the states lies in shells that aren't named, such as most elements' outer s, or in no orbital, as between the atoms. Most metals' empty p shells aren't projected on, so their neighbours' counts and shares take in part of that weight.", "The empty d shell of Sr is projected on for the shares, and not for the counts.", "The d shell of Sr is wide enough to take in part of the neighbours' states, so its weight at the Fermi level can be too high.", "These states are calculated without spin–orbit coupling, which would split Bi 6p and In 5p."], "structure": {"cell": {"a": 10.853, "c": 16.568}, "sites": [["Sr", "3a", 0, 0, 0], ["In", "18f", 0.0305, 0.1833, 0.1774], ["In", "18f", 0.0657, 0.2055, 0.4243], ["Bi", "18f", 0.0422, 0.4713, 0.36]], "relaxed_in": "r²SCAN+rVV10", "starting_structure": "a calculated one from the Alexandria database"}, "values": {"filled_shells": {"In 5s": {"electrons_per_atom": 1.3, "centre_eV": -4.79, "lower_mark_eV": -7.9, "upper_mark_eV": -1.1}, "In 5p": {"electrons_per_atom": 1.7, "centre_eV": null, "lower_mark_eV": null, "upper_mark_eV": -0.5}, "Bi 6s": {"electrons_per_atom": 1.8, "centre_eV": -10.63, "lower_mark_eV": -11.8, "upper_mark_eV": -4.9}, "Bi 6p": {"electrons_per_atom": 3.2, "centre_eV": -2.48, "lower_mark_eV": -5.9, "upper_mark_eV": -0.5}}, "states_at_the_fermi_level_per_eV_per_atom": 0.47, "mean_states_per_eV_per_atom_in_ranges_from_the_fermi_level": {"−1.5 to 0 eV": 0.54, "−0.3 to 0 eV": 0.51, "0 to 0.3 eV": 0.44, "0 to 1.5 eV": 0.42}, "shares_at_the_fermi_level_percent": {"In 5p": 39, "Bi 6p": 36, "In 5s": 16, "Sr 4d": 5, "Bi 6s": 2, "the rest": 2}, "states_at_the_fermi_level_per_eV_per_atom_of_its_element": {"Sr 4d": 0.41, "In 5s": 0.11, "In 5p": 0.29, "Bi 6s": 0.033, "Bi 6p": 0.54}}, "ground_state": {"method": "r²SCAN+rVV10", "program": "our DFT code", "energy_above_hull_meV_per_atom": 80, "magnetic_order": "none"}, "notes_on_the_results": {"notes": ["Part of In 5p lies far down, among the s bands, which pull its lower mark down to −9.6 eV, and can pull its centre too, which comes out at −3.35 eV, so neither is given as a value.", "Within 1.5 eV of the Fermi level the density of states, per eV and atom and averaged over about 0.1 eV, is highest (0.60) at −1.35 eV. Within 1.5 eV of the Fermi level it is lowest (0.36) at +0.90 eV."]}, "run_times": {"this_property": ["Our DFT code, r²SCAN+rVV10 single point with density of states, 2 runs (19 atoms, 5×5×5 k-mesh, 8×8×8 k-mesh for the density of states): 84 to 91 s each on 16 vCPUs (Intel Xeon).", "Of these, the runs added for the analysis of the shells (methods run: r²SCAN+rVV10) used 24 vCPU-minutes.", "Of these, the runs added for the analysis of the Fermi level (methods run: r²SCAN+rVV10) used 22 vCPU-minutes.", "A calculation may also rest on runs that weren't added for it."]}}